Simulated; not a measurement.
{"formula": "Cu2SO4", "space_group": "Fddd", "property": "surface energy and band edges", "of": {"face": "(0 1 1)", "termination": "Cu, with O at 0.49 Å beneath it as cut"}, "method": {"name": "r²SCAN+rVV10 on a slab, with HSE06 for the band edges that are marked so", "program": "dft", "known_error": "In our tests on ten faces, ionisation energies were on average 0.4 eV off in HSE06 and 0.8 in r²SCAN, and up to 1.1 and 1.7 too low (MgO), and seven faces' affinities 0.3 and 0.4 eV off on average, and up to 0.9 and 1.2; the surface energy is untested."}, "notes": ["The cut breaks 10.3 Cu–O (1.90 Å) bonds per nm², for the two new faces together.", "The slab is bare and stoichiometric. A learned potential (PET-OMat) chose its cut and starting positions, from which r²SCAN+rVV10 relaxed it, with its middle held. A reconstruction may have been missed.", "The remaining notes are on the crystal's structure and ground state.", "r²SCAN binds monovalent Cu in oxides too weakly against divalent Cu and the metal, by about 0.1 eV for each Cu atom in our test against measurement. So it makes Cu₂O unstable against CuO and Cu, though the real one is stable.", "r²SCAN+rVV10 puts Cu's and Ag's filled d levels too high, so such a compound's gap is typically 0.8 to 1.5 eV too narrow, and can close."], "values": {"surface_energy_J_per_m2": 0.66, "ionisation_energy_eV": 5.2, "electron_affinity_eV": 3.64, "ionisation_energy_hse06_eV": 6.03, "electron_affinity_hse06_eV": 3.04, "gap_at_face_eV": 1.56, "tensile_surface_stress_averaged_over_directions_N_per_m": -1.9, "outer_atoms_move_out_from_slab_middle_A": {"Cu": -0.71}}, "structure": {"origin_choice": 2, "cell": {"a": 4.298, "b": 10.918, "c": 14.479}, "sites": [["Cu", "16g", 0.125, 0.125, 0.4303], ["S", "8a", 0.125, 0.125, 0.125], ["O", "32h", 0.0709, 0.2971, 0.4355]], "relaxed_in": "r²SCAN+rVV10", "starting_structure": "a calculated one from the Materials Project", "slab": {"atoms": 70, "thickness_A": 21.8, "surface_cell": {"a": 4.3, "b": 9.07, "gamma": 90.0}}}, "ground_state": {"method": "r²SCAN+rVV10", "program": "dft", "energy_above_hull_meV_per_atom": 86, "magnetic_order": "none"}, "run_times": {"this_property": ["The learned potential PET-OMat, first guess at the structure, which DFT may not use (14 atoms): 12 s on 4 vCPUs (Intel Xeon).", "The learned potential PET-OMat, screening and relaxations of candidate slabs, 4 runs: from 4.5 min (at most 128 atoms, 1 face) to 15 min (at most 128 atoms, 15 faces) on 16 vCPUs (AMD EPYC), summing to 32 min.", "r²SCAN+rVV10 relaxation in a fixed cell, 6 runs (cell with vacuum): from 9 s (42 atoms, 12 k-points, 4 steps) to 46 s (70 atoms, 9 k-points, 7 steps) on 16 vCPUs (AMD EPYC), summing to 2.6 min.", "r²SCAN+rVV10 single point, 7 runs (cell with vacuum): from 9 s (28 atoms, 20 k-points) to 30 s (70 atoms, 12 k-points) on 16 vCPUs (AMD EPYC), summing to 2.2 min.", "r²SCAN+rVV10 single point, 5 runs: from 14 s (14 atoms, 80 k-points) to 34 s (42 atoms, 6 k-points, cell with vacuum) on 4 vCPUs (AMD EPYC), summing to 97 s.", "r²SCAN+rVV10 single point with band energies, 3 runs (cell with vacuum): from 44 s (70 atoms, 15 k-points, bands at 21 k-points) to 68 s (70 atoms, 12 k-points, bands at 29 k-points) on 16 vCPUs (AMD EPYC), summing to 2.7 min.", "r²SCAN+rVV10 single point with band energies, 2 runs (14 atoms, bands at 1 k-point): 10 s (75 k-points) and 11 s (81 k-points) on 4 vCPUs (AMD EPYC).", "HSE06 single point with band energies (14 atoms, 81 k-points, bands at 3 k-points): 23 s on 16 vCPUs (AMD EPYC).", "HSE06 single point, 3 runs (cell with vacuum): from 31 s (28 atoms, 9 k-points) to 66 s (42 atoms, 6 k-points) on 16 vCPUs (AMD EPYC), summing to 2.6 min.", "Together these used 11 vCPU-hours.", "These runs were for 3 cuts of its faces together."]}}